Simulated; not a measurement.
{"formula": "ZrSi2", "space_group": "Cmcm", "property": "Seebeck coefficient against doping and temperature", "of": {"carriers": "holes"}, "method": {"name": "Boltzmann equation at a constant relaxation time, on r²SCAN's bands with spin–orbit coupling", "program": "The DFT code and BoltzTraP2 26.3.1", "known_error": "In our tests on six undoped semimetals at 300 K, it had the wrong sign in four, and missed the measured coefficients by 9 to 177 μV/K. In later tests with the DFT code on ScAs and WSi₂, whose bands overlap by over 1 eV, it had the right signs, and missed their small coefficients by up to 7 μV/K. Our only test on a doped crystal whose bands overlap by over 0.1 eV in r²SCAN was Cu₃SbSe₄, which is really a semiconductor, and there it missed measured coefficients by up to 340 μV/K."}, "notes": ["Each mass is that of one parabolic band with as many holes and the same conductivity or Seebeck coefficient. Those are of the holes alone, and count the undoped crystal's own among them. The Seebeck mass is null where no such band was found.", "The values without an axis are for grains of all orientations side by side.", "While one sign of carrier conducts, the coefficient depends on how the relaxation time changes with energy, and not on its length. The second set of values has scattering in proportion to the density of states, which in doped crystals missed measurements by more, nearly always falling short, and sometimes had the wrong sign. Among undoped semimetals it had the measured sign in CoSi, NbP, NbAs, TaAs and ScAs, but on r²SCAN's bands not in Fe₂VAl.", "Doping only moves the Fermi level in the static crystal's bands, which is crude at 10²¹ per cm³. Phonon drag and polarons are left out, and whether the crystal can be so doped or so heated isn't calculated."], "caution": "Some of these results are doubtful; see the notes after them.", "structure": {"cell": {"a": 3.687, "b": 14.87, "c": 3.666}, "sites": [["Zr", "4c", 0, 0.1059, 0.25], ["Si", "4c", 0, 0.4483, 0.25], ["Si", "4c", 0, 0.7497, 0.25]], "relaxed_in": "r²SCAN", "starting_structure": "a measured one from the Crystallography Open Database"}, "values": {"seebeck_coefficient_microvolt_per_K": null}, "ground_state": {"method": "r²SCAN", "program": "dft", "energy_above_hull_meV_per_atom": 0, "magnetic_order": "none"}, "notes_on_the_results": {"notes": ["The interpolation misses further points by about 21 meV, which is more than our check allows. So the figures are only a guide, and aren't counted as this crystal's values.", "The undoped crystal's own electrons and holes change the coefficient by 10 μV/K or more up to 10²¹ per cm³ at 300 K, up to 10²¹ at 600 K and up to 10²¹ at 900 K, and the second set's often at heavier doping and lower temperature too. Those values, of which some even have their sign reversed, hang on the overlap, and on giving electrons and holes the same relaxation time.", "The bands have an overlap of 1.15 eV, against an overlap of 1.09 eV without spin–orbit coupling. A narrow gap or an overlap can change much with the method, and these results with it.", "Within 0.3 eV of their top, the valence bands have maxima at a point near k = (0.07, 1, 0) (2 valleys), at a point near k = (0.11, 0.22, 0.06) (8 valleys, 0.19 eV lower) and at a point near k = (0, 0, 0.1) (2 valleys, 0.28 eV lower). Here k is in the reciprocal axes of the conventional cell. Valleys with a barrier of under 15 meV between them count as one.", "BoltzTraP2 interpolated the bands from 815 k-points that symmetry leaves distinct, and misses further points in and around the overlap by about 21 meV.", "If the real crystal has a gap, even HSE06 may leave it too narrow or closed, since the structure was relaxed without one, which can move the bonds that set it.", "The undoped values hang on the overlap, and the coefficient above all on the assumption that electrons and holes have the same relaxation time. At 300, 600 and 900 K the two sets disagree even in its sign, so the bands alone don't settle it.", "No doping that was calculated gives the coefficient the carriers' own sign, so they have no power factor."]}, "run_times": {"this_property": ["r²SCAN+SOC single point with band energies, 4 runs (6 atoms, 512 k-points): from 11 s (bands at 79 k-points) to 19 s (bands at 293 k-points) on 16 vCPUs (AMD EPYC), summing to 57 s.", "BoltzTraP2, band interpolation and Boltzmann transport (6 atoms, 8 bands, 815 irreducible k-points): 36 s on 4 vCPUs (Intel Xeon).", "BoltzTraP2, band interpolation and search for valleys (6 atoms, 8 bands, 815 irreducible k-points): 32 s on 4 vCPUs (Intel Xeon).", "Together these used 20 vCPU-minutes."]}}